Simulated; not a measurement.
{"formula": "Mg8AgZn2", "space_group": "Immm", "property": "plasma frequency and Fermi velocity", "method": {"name": "r²SCAN", "program": "The DFT code and BoltzTraP2 26.3.1", "known_error": "In our tests on 28 metals, its plasma frequencies missed the measured ones by 13% in the median and were mostly too high, most of all in the magnets Fe and FeSn, at 1.7 and 2.6 times the measured."}, "notes": ["BoltzTraP2 interpolated the bands from 1110 irreducible k-points. The sums over the Fermi surface are at 300 K, without spin–orbit coupling. The plasma frequency is Drude's, unscreened. All electrons are taken to have one mean free path λ, which isn't calculated. Correlations that make electrons heavier are left out."], "structure": {"cell": {"a": 4.55, "b": 7.172, "c": 13.397}, "sites": [["Mg", "4g", 0, 0.2929, 0], ["Mg", "4i", 0, 0, 0.1567], ["Mg", "8l", 0, 0.2231, 0.3442], ["Ag", "2b", 0, 0.5, 0.5], ["Zn", "4j", 0.5, 0, 0.3142]], "relaxed_in": "r²SCAN", "starting_structure": "a calculated one from the Alexandria database"}, "values": {"plasma_frequency_eV": 5.84, "rms_fermi_velocity_1e5_m_per_s": 9.56, "resistivity_times_mean_free_path_1e-16_ohm_m2": 14.7, "lowest_plasma_frequency_eV": 5.6, "highest_plasma_frequency_eV": 6.06, "resistivity_times_mean_free_path_along_best_axis_1e-16_ohm_m2": 14.0, "resistivity_times_mean_free_path_along_worst_axis_1e-16_ohm_m2": 15.5}, "ground_state": {"method": "r²SCAN", "program": "dft", "energy_above_hull_meV_per_atom": 35, "magnetic_order": "none"}, "notes_on_the_results": {"notes": ["The plasma frequency is 6.06 eV along a, 5.84 along c and 5.60 along b, with a root mean square of 5.84. On their own k-mesh, these sums have 0.28 states per eV and atom at the Fermi level.", "The resistivity times λ is 14.0 × 10⁻¹⁶ Ω m² along a, 14.7 along c and 15.5 along b, with a harmonic mean of 14.7."]}, "run_times": {"this_property": ["r²SCAN single point with band energies, 7 runs (11 atoms, 192 k-points): from 6 s (bands at 65 k-points) to 43 s (bands at 159 k-points) on 16 vCPUs, summing to 2.1 min.", "BoltzTraP2, band interpolation and Boltzmann transport, 4 runs (11 atoms): from 8 s (6 bands, 65 irreducible k-points) to 16 s (7 bands, 1,110 irreducible k-points) on 4 vCPUs (AMD EPYC), summing to 47 s.", "Together these used 37 vCPU-minutes."]}}